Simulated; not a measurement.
{"title": "HF breaking the Si–N back bond of (*N)₂SiF₂, on amorphous Si₃N₄ with 4.3 NH₂ and 4.3 NH per nm² (after 1 HF), at site 3", "sort": "cleavage of a back bond", "process": "chemical etching, by neutral molecules or atoms in a vacuum, with no ions, light or solvent", "equation": "(*N)₂SiF₂ + HF(g) → (*N)SiF₃ + *NH", "notation": "A star marks an atom that is bound to the rest of the solid, a dot a dangling bond, and (g) one molecule or atom in the gas.", "surface": "amorphous Si₃N₄ with 4.3 NH₂ and 4.3 NH per nm². On the reacting Si atom, F took the place of NH₂. The surface had already been through (*N)₃SiF + HF(g) → (*N)₂SiF₂ + *NH. Each earlier step gave the lowest such product that a search found, whatever its barrier. The values are those of this slab's site 3 alone, and a glass's other sites can differ widely, even with the same formula.", "molecules": ["HF, hydrogen fluoride"], "series": [{"series": "A molecule breaks one of a surface atom's bonds (the proton's relay: none; the surface: amorphous Si₃N₄ with 4.3 NH₂ and 4.3 NH per nm²; the site: 3; the bond: to *N (a back bond); the atom's end groups: F₂; the atom's bonds to the solid: 2; the earlier steps: 1 × HF)", "what_changes": "the etchant", "here": "HF"}, {"series": "A molecule breaks one of a surface atom's bonds (the etchant: HF; the surface: amorphous Si₃N₄ with 4.3 NH₂ and 4.3 NH per nm²; the site: 3; the bond: to *N (a back bond); the atom's end groups: F₂; the atom's bonds to the solid: 2; the earlier steps: 1 × HF)", "what_changes": "the proton's relay", "here": "none"}, {"series": "A molecule breaks one of a surface atom's bonds (the etchant: HF; the proton's relay: none; the atom's end groups: F₂; the atom's bonds to the solid: 2; the earlier steps: 1 × HF; the kind of bond: one to the solid)", "what_changes": "the surface and its site, and where an atom has unlike bonds the one that breaks", "here": "amorphous Si₃N₄ with 4.3 NH₂ and 4.3 NH per nm²; site 3; (*N)₂SiF₂; bond to *N (a back bond)"}, {"series": "A molecule breaks one of a surface atom's bonds (the etchant: HF; the proton's relay: none; the surface: amorphous Si₃N₄ with 4.3 NH₂ and 4.3 NH per nm²; the site: 3; the atom's end groups at first: F; the kind of bond: one to the solid; the earlier steps' gas: HF)", "what_changes": "the number of earlier steps on that atom", "here": "1, (*N)₂SiF₂, bond to *N (a back bond)"}], "method": {"slab": "The slab was cut from a glass that learned NEP potentials quenched from the melt, and that r²SCAN+rVV10 relaxed to zero stress. Its lower part is held, and the cut bonds there are capped with H. The learned PET-MAD-S 1.6 annealed both the glass and the slab's top, and r²SCAN+rVV10 then chose among several forms. For this record DFT relaxed all but the 39 held atoms of the slab's 105 (Si₃₁N₄₅H₂₇F₂), in a periodic cell of 10.73 by 10.87 Å at 87° (1.16 nm²) that is 25 Å high. The cell's sides and the held atoms' places were set beforehand, with our DFT code, another plane-wave PAW code.", "dft": "Plane-wave PAW DFT in VASP 6.6.1, with a cutoff of 500 eV, the Γ point alone, Gaussian smearing of 0.01 eV and a dipole correction. Each gas is one molecule in a box, at the same cutoff. The PAW datasets are VASP's F_GW_new, H_GW, N_GW_new and Si, whose projectors are applied in real space on slabs. Structures were converged on r²SCAN+rVV10's own forces, to 0.03 eV/Å unless a doubt says otherwise, by our optimiser, in which a learned potential only chooses the next point. Each energy is then a single point from a fresh start, with its total moment held at a whole number. Where a closed shell on a slab had orbitals that polarise easily, or a narrow gap, a start with opposed moments was tried too, and a triplet if that won, if the gap was narrow or, in r²SCAN+rVV10, if one atom had filled and empty levels close together. A molecule with a small gap was tried at other total moments. Other methods began from r²SCAN+rVV10's moments, and on a slab kept an open shell's total. The lowest state is given, and that search can miss a lower one. The values in HSE06-D3(BJ), rev-vdW-DF2 and RPBE are such single points on r²SCAN+rVV10's structures, and not those methods' own minima or saddles. RPBE has no dispersion term, so can put a state that dispersion binds, as it does a large adsorbed molecule, far too high. The values on a finer k-mesh are single points on the same structures. Short launches in RPBE start each run, seed its spins, and print the charges of r²SCAN+rVV10's orbitals, which they then hold still. Their energies and forces, of which VASP can warn, aren't used. HSE06's exact exchange is on VASP's coarser grid (PRECFOCK = Fast), which by an estimate puts about 1% of such cases off by 0.02 to 0.05 eV, or over 10% of a small value.", "search": "Paths were searched with the potential PET-MAD (PET-MAD-S 1.6, learned from r²SCAN without spin), with D3(BJ) added. From 2 choices of reacting atoms it relaxed 163 poses with the bonds half made, tried to climb from 13 of them to saddles, and drove the bonds from 16 other starts, and found 17 paths, repeats included. 5 of the lowest paths were then tried in DFT. The record gives one that runs downhill from the gas if there is one, and otherwise the lowest, preferring those without side reactions. Each saddle has a negative curvature in DFT, and was followed down on both sides. A lower path, or another reaction altogether, may exist. Any barrier between the gas and the path's start wasn't searched for in DFT. Beside those counts, a second search from 26 new starts, with another learned potential, offered DFT two further paths. The path that is given came from it. The lowest product was also sought by a second search, from new starts. Adsorbed forms were then sought again, by 113 relaxations on PET-MAD, this time also keeping those in which a proton passes to a base. Some began on the nearby NH₂ groups, which was only tried for hydrogen halides. DFT relaxed 2 of the new forms, which gave the adsorbed complex.", "clusters": "A value “on a cluster” is the slab's in HSE06-D3(BJ), plus the named method's less HSE06-D3(BJ)'s on H13F3N4Si4, which is cut from each structure around the reacting atoms, with H on its 10 cut bonds. A gas is its own cluster. Those runs are PySCF's, all-electron and scalar-relativistic (X2C), with density fitting and no counterpoise correction. The functionals are in x2c-TZVPPall with added diffuse functions, and the VV10 and rVV10 terms are evaluated on densities that were converged without them. CCSD(T) is on restricted Hartree–Fock orbitals in x2c-TZVPPall, with a frozen core, and without the empty natural orbitals that MP2 and HSE06 hardly fill. MP2 adds those orbitals and the step to x2c-QZVPPall with diffuse functions, without extrapolating. Whatever the cluster leaves out, such as most of a molecule's binding by dispersion, stays the hybrid's. As a test of the cut, the change from r²SCAN+rVV10 to HSE06-D3(BJ) in the barrier differs by 0.01 eV between cluster and slab, or 1% of that value. In six steps of deposition, ωB97M-V's values on a cluster lay a mean 0.07 eV (6%) from its values on the whole slab in our DFT code, mostly binding more, and 0.19 eV (25%) for one adsorption.", "zero_point_terms": "They are harmonic, from the vibrations of 9 atoms at and around the reacting bonds, with all the others held. DFT's are from central differences of 0.03 Å, which soften the turning of an X–H, so that a free H₂'s or HF's reads up to about 200i cm⁻¹. "}, "known_errors": ["Where 17 saddles from the same search were set against experiments, mostly for small molecules on silicon and metals, r²SCAN+rVV10's energy from the gas was off by 0.38 eV on average (70% of their mean size), and too low in 16. Against seven measured activation energies of eliminations from silanes, halodisilanes and germanes in the gas, r²SCAN+rVV10 with zero-point terms was off by 0.18 eV on average (8%), and missed our mark on the changes between like reactions (0.28 eV off, or about 100% of their mean size). On those molecules ωB97M-V (7%) and CCSD(T) (5%) met our marks. The highest step of one atom's removal didn't predict the measured activation energies of eight whole etches of Si and SiO₂, and missed our mark. Three of those, all by halogens or their atoms, had a stage for which no path to a stable product was found, and the other five were off by 0.8 eV on average (about 80%). These checks, and any counts of repeated searches, are from calculations in our DFT code, another code. The quickest 26 of 28 steps that were searched afresh in both codes had the same sort of outcome, though in one a search found only a part of the path. Their r²SCAN+rVV10 barriers and other energies differed by a mean 0.018 eV (under 2%), and by at most 0.05 eV but for two reaction energies (0.13 and 0.28 eV), whose searches probably found different products. The other 2 weren't compared.", "In a random 44 steps with a whole barrier, a harder search from another seed moved that by a mean 0.04 eV (3%), and lowered no highest saddle by over 0.05 eV, but in two it found only a barrier 0.3 or 0.5 eV (5 or 48%) higher. Of eight with a partial or stray path, it lowered one by 1.05 eV (75% of those barriers' mean). Of 11 with no barrier, it gave a saddle in one. ", "Energies are electronic ones, extrapolated to no smearing, with no zero-point, thermal or entropy terms and no spin–orbit coupling. They hold for this slab and coverage, and the slab's size wasn't varied for this case.", "A lower adsorbed form may still lie nearby. ", "A surface that earlier steps prepared may not be in its lowest form. "], "doubts": ["This is one patch of 1.2 nm² of one glass, whose sites differ from each other and from other patches'. Its top has tetrahedra that share an edge, which may be unusually reactive."], "reacting_bonds": {"mechanism_searched": "The reacting Si atom gains F, and the N atom from which it parts gains H.", "site_and_mechanism": "directly", "bonds_to_form": ["Si63–F106", "N66–H107"], "bonds_to_break": ["F106–H107", "Si63–N66"]}, "outcome": "Two saddles were found on the path.", "values": [{"quantity": "barrier", "definition": "The energy of saddle 1 less that of the adsorbed complex. It's the path's largest rise from a minimum to a later saddle. The path itself starts 0.26 eV above the latter, and no barrier between those two was calculated.", "eV": {"r²SCAN+rVV10": 1.48, "CCSD(T) on a cluster": 1.53, "HSE06-D3(BJ)": 1.57, "rev-vdW-DF2": 1.43, "RPBE": 1.51, "ωB97M-V on a cluster": 1.48, "r²SCAN+rVV10 on a finer k-mesh": 1.49}, "agreement": "The slab's 3 methods with dispersion span 0.14 eV, or 9% of r²SCAN+rVV10's value.", "zero_point_term_to_add_eV": {"r²SCAN+rVV10": -0.02}}, {"quantity": "saddle's energy from the gas", "definition": "The energy of saddle 1 less that of the reactants apart. It's negative where the saddle lies below the gas's level.", "eV": {"r²SCAN+rVV10": 0.74, "CCSD(T) on a cluster": 1.04, "HSE06-D3(BJ)": 0.91, "rev-vdW-DF2": 0.71, "RPBE": 1.16, "ωB97M-V on a cluster": 0.92, "r²SCAN+rVV10 on a finer k-mesh": 0.75}, "agreement": "The slab's 3 methods with dispersion agree on the sign, and span 0.20 eV, or 27% of r²SCAN+rVV10's value. RPBE, without dispersion, has the same sign as r²SCAN+rVV10.", "zero_point_term_to_add_eV": {"r²SCAN+rVV10": 0.04}}, {"quantity": "reverse barrier", "definition": "The energy of saddle 1 less that of the path's end. It's the largest such rise on the way back from the path's end.", "eV": {"r²SCAN+rVV10": 0.96, "CCSD(T) on a cluster": 1.15, "HSE06-D3(BJ)": 0.98, "rev-vdW-DF2": 0.73, "RPBE": 0.71, "ωB97M-V on a cluster": 1.06, "r²SCAN+rVV10 on a finer k-mesh": 0.97}, "agreement": "The slab's 3 methods with dispersion span 0.25 eV, or 26% of r²SCAN+rVV10's value.", "zero_point_term_to_add_eV": {"r²SCAN+rVV10": -0.09}}, {"quantity": "adsorption energy", "definition": "The energy of the adsorbed complex less that of the reactants apart. It's negative where the gas binds, and includes a proton's move to a base. Only places near the reacting sites were searched.", "eV": {"r²SCAN+rVV10": -0.74, "CCSD(T) on a cluster": -0.49, "HSE06-D3(BJ)": -0.66, "rev-vdW-DF2": -0.72, "RPBE": -0.36, "ωB97M-V on a cluster": -0.56, "r²SCAN+rVV10 on a finer k-mesh": -0.74}, "agreement": "The slab's 3 methods with dispersion agree on the sign, and span 0.08 eV, or 11% of r²SCAN+rVV10's value. RPBE, without dispersion, has the same sign as r²SCAN+rVV10.", "zero_point_term_to_add_eV": {"r²SCAN+rVV10": 0.06}}, {"quantity": "reaction energy", "definition": "The energy of the path's end less that of the reactants apart. It's negative where the step releases energy. The product is the minimum in which this path ends, and may not be the lowest.", "eV": {"r²SCAN+rVV10": -0.22, "CCSD(T) on a cluster": -0.11, "HSE06-D3(BJ)": -0.07, "rev-vdW-DF2": -0.02, "RPBE": 0.45, "ωB97M-V on a cluster": -0.14, "r²SCAN+rVV10 on a finer k-mesh": -0.22}, "agreement": "The slab's 3 methods with dispersion agree on the sign, and span 0.20 eV, or 91% of r²SCAN+rVV10's value. RPBE, without dispersion, has the opposite sign to r²SCAN+rVV10.", "zero_point_term_to_add_eV": {"r²SCAN+rVV10": 0.14}}, {"quantity": "reaction energy to the lowest product found", "definition": "The same equation's energy, to the lowest product of a separate search over sites and conformers, which a learned potential proposed and DFT relaxed. No path to that product was calculated. This case's series take this value. Its route or site: directly. In it N45 is bonded to H107, Si40 and Si42; Si63 is bonded to F104, F106, F103, N66 and N100; F106 is bonded to Si63; H107 is bonded to N45. The lowest product also has Si63–N100 formed, which its energy includes.", "eV": {"r²SCAN+rVV10": -1.43, "HSE06-D3(BJ)": -1.28, "rev-vdW-DF2": -1.27, "RPBE": -1.12, "r²SCAN+rVV10 on a finer k-mesh": -1.42}, "agreement": "The slab's 3 methods with dispersion agree on the sign, and span 0.16 eV, or 11% of r²SCAN+rVV10's value. RPBE, without dispersion, has the same sign as r²SCAN+rVV10."}], "rate_constants": {"about": "log₁₀ of rates in s⁻¹ over one saddle at one site, by harmonic transition-state theory. Each takes its method's energies, and r²SCAN+rVV10's quantum vibrations of the atoms that the zero-point terms cover, with those under 50 cm⁻¹ raised to that. The spread is that of the methods with dispersion. It isn't the whole error, since tunnelling, other paths, anharmonic motion and the other atoms' entropy are left out. None is given where a barrier is too low for the theory, or from a molecule that the method binds by under 3kT. They haven't been checked against measurements, and aren't rates of growth or etching.", "tables": [{"of": "From the gas over saddle 1. It's for a free site and an ideal gas at 1 Torr, and holds while adsorbed molecules mostly desorb again. None is given where they would mostly fill the site.", "rates": [{"celsius": 25, "log10_per_second": {"r²SCAN+rVV10": null, "CCSD(T) on a cluster": -15.4, "HSE06-D3(BJ)": null, "rev-vdW-DF2": null, "RPBE": -17.4, "ωB97M-V on a cluster": -13.4}}, {"celsius": 250, "log10_per_second": {"r²SCAN+rVV10": -4.8, "CCSD(T) on a cluster": -7.8, "HSE06-D3(BJ)": -6.5, "rev-vdW-DF2": -4.6, "RPBE": -8.9, "ωB97M-V on a cluster": -6.6}, "spread_in_decades": 3.2}, {"celsius": 600, "log10_per_second": {"r²SCAN+rVV10": -1.9, "CCSD(T) on a cluster": -3.6, "HSE06-D3(BJ)": -2.9, "rev-vdW-DF2": -1.8, "RPBE": -4.3, "ωB97M-V on a cluster": -3.0}, "spread_in_decades": 1.8}]}, {"of": "From the adsorbed complex over saddle 1. ", "rates": [{"celsius": 25, "log10_per_second": {"r²SCAN+rVV10": -12.0, "CCSD(T) on a cluster": -12.8, "HSE06-D3(BJ)": -13.6, "rev-vdW-DF2": -11.1, "RPBE": -12.5, "ωB97M-V on a cluster": -12.0}, "spread_in_decades": 2.5}, {"celsius": 250, "log10_per_second": {"r²SCAN+rVV10": -1.2, "CCSD(T) on a cluster": -1.7, "HSE06-D3(BJ)": -2.1, "rev-vdW-DF2": -0.7, "RPBE": -1.5, "ωB97M-V on a cluster": -1.2}, "spread_in_decades": 1.4}, {"celsius": 600, "log10_per_second": {"r²SCAN+rVV10": 4.5, "CCSD(T) on a cluster": 4.2, "HSE06-D3(BJ)": 4.0, "rev-vdW-DF2": 4.8, "RPBE": 4.3, "ωB97M-V on a cluster": 4.5}, "spread_in_decades": 0.8}]}, {"of": "Backwards from the path's end over saddle 1.", "rates": [{"celsius": 25, "log10_per_second": {"r²SCAN+rVV10": -2.0, "CCSD(T) on a cluster": -5.2, "HSE06-D3(BJ)": -2.3, "rev-vdW-DF2": 1.9, "RPBE": 2.2, "ωB97M-V on a cluster": -3.7}, "spread_in_decades": 7.1}, {"celsius": 250, "log10_per_second": {"r²SCAN+rVV10": 4.4, "CCSD(T) on a cluster": 2.6, "HSE06-D3(BJ)": 4.3, "rev-vdW-DF2": 6.7, "RPBE": 6.9, "ωB97M-V on a cluster": 3.5}, "spread_in_decades": 4.1}, {"celsius": 600, "log10_per_second": {"r²SCAN+rVV10": 7.9, "CCSD(T) on a cluster": 6.8, "HSE06-D3(BJ)": 7.8, "rev-vdW-DF2": 9.2, "RPBE": 9.3, "ωB97M-V on a cluster": 7.3}, "spread_in_decades": 2.4}]}]}, "notes": ["In the adsorbed complex a proton is already shared or has passed to a base, and no other bond has changed. That is the lowest state found before the highest saddle."], "states": {"about": "All of these are r²SCAN+rVV10's, unless a key names another method. An atom's number is its place in the cell, and a bonded neighbour is any atom within about 1.3 times the sum of the covalent radii, which at a saddle can be a mere contact. Energies count from the surface before the step, with any arriving gas far away. An imaginary wavenumber is from DFT's curvature along a direction that the optimiser's model gave, so its size is roughly a lower limit. Stiff vibrations are the harmonic ones above 1300 cm⁻¹, of the atoms around the reacting bonds alone. A slab's gap and edges are those of the whole thin slab at its k-points, surface states and underside included, so they aren't the material's own. Where a molecule has no bound empty level, its LUMO is a state of its box. The dipole is the whole cell's, and is positive where its positive end is on top. Bader's charges are from VASP's smooth valence density, in basins that critic2 found, and in tests lay up to 0.23 e from those of our DFT code (about 6% of Si's, and 10% of H's). ", "in_order": [{"state": "the surface before the step", "is": "a minimum", "lengths_Å": {"Si63–N66": 1.73}, "bonded_neighbours_Å": {"Si63": "F104 1.59, F103 1.61, N66 1.73, N45 1.75", "N66": "Si63 1.73, Si71 1.76, Si51 1.76"}, "bader_charges_e": {"Si63": 3.18, "N66": -2.32}, "gap_eV": {"r²SCAN+rVV10": 4.02, "HSE06-D3(BJ)": 4.71}, "band_edges_from_the_vacuum_eV": {"r²SCAN+rVV10": {"highest_filled": -4.89, "lowest_empty": -0.87}, "HSE06-D3(BJ)": {"highest_filled": -5.53, "lowest_empty": -0.82}}, "dipole_e_Å": 0.21}, {"state": "the arriving gas", "is": "a molecule of HF", "lengths_Å": {"F106–H107": 0.92}, "stiff_vibrations_per_cm": [4055], "bonded_neighbours_Å": {"F106": "H107 0.92", "H107": "F106 0.92"}, "bader_charges_e": {"F106": -0.77, "H107": 0.77}, "homo_lumo_gap_eV": {"r²SCAN+rVV10": 9.72, "HSE06-D3(BJ)": 10.73}}, {"state": "the adsorbed complex", "is": "a minimum off the path, the lowest that was found before the step's heavy atoms react, which may lie at another site", "energy_eV": -0.74, "lengths_Å": {"F106–H107": 1.3, "H107–N91": 1.14, "F106–H89": 1.75}, "stiff_vibrations_per_cm": [1317, 1401, 1633], "bonded_neighbours_Å": {"H89": "N65 1.02", "N91": "H92 1.02, H93 1.04, H107 1.14, Si61 1.79", "F106": "none", "H107": "N91 1.14"}, "bader_charges_e": {"H89": 0.54, "N91": -1.63, "F106": -0.8, "H107": 0.61, "sum over the atoms from the gas": -0.2}, "gap_eV": {"r²SCAN+rVV10": 4.11, "HSE06-D3(BJ)": 4.9}, "dipole_e_Å": -0.08, "other_bonds_since_the_reactants": "N91–H107 formed"}, {"state": "the path's start", "is": "a minimum", "energy_eV": -0.49, "lengths_Å": {"Si63–F106": 3.44, "N66–H107": 1.8, "F106–H107": 0.96, "Si63–N66": 1.75}, "stiff_vibrations_per_cm": [3223], "bonded_neighbours_Å": {"Si63": "F104 1.59, F103 1.61, N45 1.74, N66 1.75", "N66": "Si63 1.75, Si71 1.79, Si51 1.79", "F106": "H107 0.96", "H107": "F106 0.96"}, "bader_charges_e": {"Si63": 3.17, "N66": -2.29, "F106": -0.84, "H107": 0.78, "sum over the atoms from the gas": -0.06}, "gap_eV": {"r²SCAN+rVV10": 4.1, "HSE06-D3(BJ)": 4.87}, "dipole_e_Å": -0.04}, {"state": "saddle 1", "is": "a saddle", "energy_eV": 0.74, "lengths_Å": {"Si63–F106": 2.18, "N66–H107": 1.11, "F106–H107": 1.39, "Si63–N66": 1.87}, "angles_deg": {"H107–F106–Si63": 66, "N66–Si63–F106": 70, "F106–H107–N66": 137, "Si63–N66–H107": 83}, "imaginary_wavenumber_per_cm": 319, "stiff_vibrations_per_cm": [1373, 2226], "bonded_neighbours_Å": {"Si63": "F104 1.58, F103 1.60, F106 2.18, N45 1.81, N66 1.87", "N66": "H107 1.11, Si51 1.82, Si71 1.86, Si63 1.87", "F106": "Si63 2.18", "H107": "N66 1.11"}, "bader_charges_e": {"Si63": 3.17, "N66": -2.15, "F106": -0.8, "H107": 0.56, "sum over the atoms from the gas": -0.24}, "gap_eV": {"r²SCAN+rVV10": 4.04, "HSE06-D3(BJ)": 4.86}, "dipole_e_Å": -0.11}, {"state": "intermediate 1", "is": "a minimum", "energy_eV": 0.32, "lengths_Å": {"Si63–F106": 1.7, "N66–H107": 1.03, "F106–H107": 1.99, "Si63–N66": 1.97}}, {"state": "saddle 2", "is": "a saddle", "energy_eV": 0.34, "lengths_Å": {"Si63–F106": 1.69, "N66–H107": 1.03, "F106–H107": 2.09, "Si63–N66": 2.02}, "angles_deg": {"H107–F106–Si63": 74, "N66–Si63–F106": 79, "F106–H107–N66": 93, "Si63–N66–H107": 91}, "stiff_vibrations_per_cm": [3318], "bonded_neighbours_Å": {"Si63": "F104 1.61, F103 1.62, F106 1.69, N45 1.88, N66 2.02", "N66": "H107 1.03, Si51 1.84, Si71 1.88, Si63 2.02", "F106": "Si63 1.69", "H107": "N66 1.03"}, "bader_charges_e": {"Si63": 3.19, "N66": -1.98, "F106": -0.86, "H107": 0.45, "sum over the atoms from the gas": -0.41}, "gap_eV": {"r²SCAN+rVV10": 3.87, "HSE06-D3(BJ)": 4.64}, "dipole_e_Å": 0.12}, {"state": "the path's end", "is": "a minimum", "energy_eV": -0.22, "lengths_Å": {"Si63–F106": 1.59, "N66–H107": 1.02, "F106–H107": 2.69, "Si63–N66": 2.76}, "stiff_vibrations_per_cm": [3414], "bonded_neighbours_Å": {"Si63": "F106 1.59, F104 1.59, F103 1.60, N45 1.73", "N66": "H107 1.02, Si51 1.74, Si71 1.75", "F106": "Si63 1.59", "H107": "N66 1.02"}, "bader_charges_e": {"Si63": 3.22, "N66": -1.96, "F106": -0.86, "H107": 0.43, "sum over the atoms from the gas": -0.43}, "gap_eV": {"r²SCAN+rVV10": 4.04, "HSE06-D3(BJ)": 4.72}, "dipole_e_Å": 0.23}]}, "structures": {"about": "Positions in Å of the reacting groups and the atoms that hold them, with the vacuum along +z. The minima and saddles are r²SCAN+rVV10's. The slab is periodic in its plane, so two bonded atoms may be printed a cell apart.", "the path's start": "N45 2.39 5.38 11.40; Si51 3.70 2.45 11.62; Si63 2.21 4.52 12.91; N66 2.38 2.78 12.79; Si71 1.26 1.46 13.26; F103 3.42 4.99 13.85; F104 0.98 4.96 13.82; F106 3.67 2.40 15.19; H107 3.28 2.58 14.33", "saddle 1": "N45 2.40 5.36 11.44; Si51 3.76 2.45 11.57; Si63 2.41 4.64 13.10; N66 2.46 2.79 12.79; Si71 1.24 1.46 13.25; F103 3.66 5.47 13.65; F104 1.12 5.08 13.88; F106 3.04 3.59 14.90; H107 2.96 2.77 13.78", "saddle 2": "N45 2.40 5.36 11.49; Si51 3.76 2.45 11.56; Si63 2.26 4.74 13.26; N66 2.47 2.78 12.84; Si71 1.25 1.42 13.26; F103 3.75 5.17 13.72; F104 1.17 5.85 13.68; F106 1.97 4.05 14.77; H107 3.04 2.64 13.68", "the path's end": "N45 2.48 5.47 11.56; Si51 3.72 2.41 11.59; Si63 2.35 5.26 13.27; N66 2.41 2.55 12.74; Si71 1.28 1.33 13.27; F103 3.63 4.57 13.94; F104 2.39 6.58 14.16; F106 1.05 4.61 13.92; H107 2.91 2.69 13.62"}, "run_times": ["search for the lowest product with the learned potential PET-MAD and D3(BJ), 2 runs (105 to 107 atoms): 641 to 734 s each on 16 vCPUs (AMD EPYC).", "relaxations with the learned potential PET-MAD and D3(BJ) (105 atoms): 721 s on 8 vCPUs (AMD EPYC).", "search for the step's paths with the learned potential PET-MAD and D3(BJ) (107 atoms): 3,374 s on 16 vCPUs (AMD EPYC).", "starts for a second search with the learned potential PET-MAD and D3(BJ) (107 atoms): 363 s on 8 vCPUs (AMD EPYC).", "searches for saddles and their ends with a learned potential, and not DFT (107 atoms): 99 s on one shared H100.", "single points on a second search's paths with the learned potential PET-MAD and D3(BJ) (107 atoms): 186 s on 4 vCPUs (AMD EPYC).", "first guesses at the step's saddles with the learned potential PET-MAD and D3(BJ) (107 atoms): 528 s on 16 vCPUs (AMD EPYC).", "relaxations with a learned potential, and not DFT (107 atoms): 46 s on one shared H100.", "checks of the proposed structures with the learned potential PET-MAD and D3(BJ) (107 atoms): 51 s on 8 vCPUs (Intel Xeon).", "search for adsorbed complexes with the learned potential PET-MAD and D3(BJ) (107 atoms): 581 s on 16 vCPUs (AMD EPYC).", "single points of a molecule or a capped cluster in HSE06-D3(BJ), ωB97M-V, r²SCAN+rVV10, in a triple-zeta basis, in PySCF, 2 runs (2 to 22 atoms): 10 to 160 s each on 8 vCPUs (AMD EPYC).", "CCSD(T) of a molecule or a capped cluster in a triple-zeta basis, with MP2 in a quadruple-zeta one, in PySCF, 6 runs (22 to 24 atoms): 1,203 to 4,178 s each on 16 vCPUs (AMD EPYC, Intel Xeon).", "CCSD(T) of a molecule or a capped cluster in a triple-zeta basis, with MP2 in a quadruple-zeta one, in PySCF (2 atoms): 10 s on 8 vCPUs (AMD EPYC).", "single points of a molecule or a capped cluster in HSE06-D3(BJ), ωB97M-V, r²SCAN+rVV10, in a triple-zeta basis, in PySCF, 5 runs (24 atoms): 164 to 258 s each on 16 vCPUs (AMD EPYC, Intel Xeon)."]}